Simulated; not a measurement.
{"formula": "CrAmOS2", "space_group": "C2/m", "property": "orbital make-up of the electronic states", "method": {"name": "r²SCAN, with Löwdin's projections of the states", "program": "our DFT code", "known_error": "In our tests on 61 crystals, our DFT code and VASP agreed within 0.05 eV on a centre and 1 point on a share nine times in ten, but another choice of orbitals often changes a share by 10 to 60% of itself, and typically moves a centre by 0.1 eV, or by 0.3 for an early metal's d and 0.7 for a metal's p."}, "notes": ["Our DFT code projects the states on free atoms' orbitals, made orthogonal by Löwdin's method, and our own script averages over energy, so counts and shares are approximate.", "A shell's centre is the mean energy of the middle 80% of its filled states, over all its element's atoms, and its marks are the means around their 10% and 90% points. Its count includes its share of the bonds, so a formally empty shell has one too.", "What a shell has below the lowest energy that is counted, as in the 2s bands of N, O and F, is left out, so its count can be short.", "Energies are from the valence-band top, and states are counted down to −12 eV. A shell may have gaps between its marks, so its centre is a mean and needn't be a level. Weight in a distant band can pull a mark far out, and the centre too.", "In reality the 5f states of Am are much changed by spin–orbit coupling and by correlation, which are left out, so their figures are only a rough guide.", "The shares of the highest filled and the lowest empty state are means over any states that are degenerate with them. Those within 0.3 eV can differ, since a flatter band nearby can outweigh that state.", "The rest of the states lies in shells that aren't named, such as most elements' outer s, or in no orbital, as between the atoms. Most metals' empty p shells aren't projected on, so their neighbours' counts and shares take in part of that weight.", "The d shell of Am is wide enough to take in part of the neighbours' states, so its weight in the filled states can be too high.", "The remaining notes are on the crystal's structure and ground state.", "Nearly all the compounds of Am from which the hull is built are copies of like elements' compounds, so a missing competing phase is likelier than usual.", "A partly filled 5f shell has several states in r²SCAN, and a calculation can end in one that is up to 0.1 eV per atom above the lowest, with another gap and another ranking of the magnetic orders. In our tests against measurement, r²SCAN bound trivalent americium too weakly, by about 0.8 eV for each Am atom, and tetravalent by 0.4. So it can make americium divalent where it really isn't.", "The ground state's moments on americium are the spins alone, without the orbital moments that spin–orbit coupling brings. In trivalent americium, the usual kind, the orbital moment cancels the spin, so americium may really have no moment.", "r²SCAN puts the filled 5f levels of americium too high and the empty ones too low, so the real gap may be much wider than r²SCAN's.", "The ground state's two gaps alone don't show whether spin–orbit coupling has inverted the bands.", "r²SCAN can choose the wrong magnetic order, or give one to a crystal that really has none."], "values": {"filled_shells": {"Cr 3d": {"electrons_per_atom": 4.4, "centre_eV": -2.63, "lower_mark_eV": -5.0, "upper_mark_eV": -1.1}, "Am 6d": {"electrons_per_atom": 1.3, "centre_eV": -4.07, "lower_mark_eV": -5.8, "upper_mark_eV": -1.5}, "Am 5f": {"electrons_per_atom": 6.3, "centre_eV": -0.95, "lower_mark_eV": -2.4, "upper_mark_eV": -0.4}, "O 2p": {"electrons_per_atom": 4.8, "centre_eV": -4.34, "lower_mark_eV": -5.7, "upper_mark_eV": -2.1}, "S 3p": {"electrons_per_atom": 4.6, "centre_eV": -3.3, "lower_mark_eV": -5.3, "upper_mark_eV": -1.4}}, "shares_within_0.3_eV_of_the_valence_band_top_percent": {"Am 5f": 69, "O 2p": 11, "S 3p": 8, "Cr 3d": 7, "Am 6d": 2, "the rest": 3}, "shares_within_0.3_eV_of_the_conduction_band_bottom_percent": {"Am 5f": 75, "S 3p": 8, "O 2p": 6, "Cr 3d": 6, "Am 6d": 3, "the rest": 2}, "shares_of_the_highest_filled_state_percent": {"Am 5f": 66, "O 2p": 15, "S 3p": 8, "Cr 3d": 7, "Am 6d": 1, "the rest": 3}, "shares_of_the_lowest_empty_state_percent": {"Am 5f": 77, "Cr 3d": 7, "S 3p": 7, "Am 6d": 4, "O 2p": 2, "the rest": 3}, "other_spins_edge_below_the_valence_band_top_eV": 0.31, "other_spins_edge_above_the_conduction_band_bottom_eV": 0.72, "top_and_bottom_have_opposite_spins": false}, "structure": {"cell": {"a": 11.353, "b": 3.687, "c": 7.896, "beta": 90.63}, "sites": [["Cr", "2a", 0, 0, 0], ["Cr", "2d", 0, 0.5, 0.5], ["Am", "4i", 0.2298, 0, 0.2923], ["O", "4i", 0.333, 0, 0.5596], ["S", "4i", 0.0444, 0, 0.6986], ["S", "4i", 0.3631, 0, 0.9698]], "relaxed_in": "r²SCAN", "starting_structure": "a guess, made by putting other elements into another crystal's structure, with its cell estimated from like compounds, by learned potentials and a fit to DFT's volumes"}, "ground_state": {"method": "r²SCAN", "program": "our DFT code", "energy_above_hull_meV_per_atom": 0, "magnetic_order": "ferromagnetic"}, "run_times": {"this_property": ["Our DFT code, r²SCAN single point with density of states (10 atoms, 256 k-points, 1,792-point k-mesh for the density of states, spin-polarised): 97 s on 16 vCPUs (Intel Xeon)."]}}